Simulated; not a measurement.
{"formula": "Ba4Y2Cu5FeO14", "space_group": "Cmmm", "property": "surface energy and work function", "of": {"face": "(1 1 0)", "terminations": ["Ba, with CuO at 0.19 Å and O at 0.65 Å beneath it as cut", "O, with O at 0.12 Å and YFe at 0.56 Å beneath it as cut"]}, "method": {"name": "r²SCAN on a slab", "program": "dft", "known_error": "In our r²SCAN tests on four faces of Fe and Ni, work functions were 0.25 to 1.0 eV too low, and Fe's mean surface energy matched measurement; other magnets' are untested."}, "notes": ["The surface stress is rough: in our test on one face of a metal, it went from 0.8 to 1.9 N/m with the mesh and the thickness.", "The moments are sizes, for each element's outermost atoms, however deep those lie. Each is within a sphere whose radius is about 0.4 of its atom's shortest bond, so a change in that bond at the face changes the value by that alone.", "The cut breaks 16.9 Ba–O (2.75 to 2.97 Å), 6.3 Cu–O (1.93 to 2.41 Å), 4.2 Y–O (2.40 Å) and 2.1 Fe–O (1.91 Å) bonds per nm², for the two new faces together.", "The slab's two sides differ, so its energy and stress are their means, and any pair of numbers is in the order of the terminations.", "The slab's atoms weren't shaken in DFT, so any distortion that orders the orbitals at the face may have been missed. In our tests with a U on six faces whose ions have a choice of orbitals, shaking lowered two surface energies, by 12 and 23%.", "The slab is bare and stoichiometric. A learned potential (PET-OMat) chose its cut and starting positions, from which r²SCAN relaxed it, with its middle held. A reconstruction may have been missed, and no other thickness was tried.", "The remaining notes are on the crystal's structure and ground state.", "r²SCAN binds monovalent Cu in oxides too weakly against divalent Cu and the metal, by about 0.1 eV for each Cu atom in our test against measurement. So it makes Cu₂O unstable against CuO and Cu, though the real one is stable.", "Without a U, r²SCAN can turn an insulating oxide or halide with moments into a metal.", "r²SCAN can give a metal moments that are too large, or that the real one lacks, and can choose the wrong order."], "caution": "Some of these results are doubtful; see the notes after them.", "structure": {"cell": {"a": 7.703, "b": 23.408, "c": 3.837}, "sites": [["Ba", "8p", 0.2491, 0.4073, 0], ["Y", "4e", 0.25, 0.25, 0], ["Cu", "2c", 0.5, 0, 0.5], ["Cu", "4j", 0, 0.1802, 0.5], ["Cu", "4j", 0, 0.3216, 0.5], ["Fe", "2d", 0, 0, 0.5], ["O", "4h", 0.2473, 0, 0.5], ["O", "4i", 0, 0.189, 0], ["O", "4i", 0, 0.3112, 0], ["O", "4j", 0, 0.0771, 0.5], ["O", "4j", 0, 0.4207, 0.5], ["O", "8q", 0.2495, 0.1892, 0.5]], "relaxed_in": "r²SCAN", "starting_structure": "a calculated one from the Alexandria database", "slab": {"atoms": 104, "thickness_A": 14.6, "surface_cell": {"a": 7.67, "b": 12.32, "gamma": 90.0}}}, "values": {"mean_surface_energy_J_per_m2": 1.19, "work_function_eV": [2.83, 5.47], "mean_tensile_surface_stress_averaged_over_directions_N_per_m": 1.5, "outer_atoms_move_out_from_slab_middle_A": [{"Ba": -0.23}, {"O": {"least": 0.08, "greatest": 0.3}}], "moment_within_spheres_of_topmost_atoms_μB": [{"Cu": 0.25, "Fe": 2.5}, {"Cu": {"least": 0.11, "greatest": 0.54}, "Fe": {"least": 1.49, "greatest": 2.91}}], "their_moment_within_spheres_in_the_crystal_μB": [{"Cu": 0.43, "Fe": 2.51}, {"Cu": 0.43, "Fe": 2.51}]}, "ground_state": {"method": "r²SCAN", "program": "dft", "energy_above_hull_meV_per_atom": 21, "magnetic_order": "antiferromagnetic"}, "notes_on_the_results": {"notes": ["Relaxing forms new Cu–O bonds of 1.83 Å in place of severed ones.", "It moves Cu atoms by up to 1.0 Å, so the values are of a face that has rearranged, and may no longer end as it was cut.", "The slab was started in the crystal's magnetic order, and no other was tried, but the spins of some Cu atoms near a face turned over.", "In r²SCAN+U (U = 2.5 eV on Fe) the crystal is a metal. Here it's relaxed and cut without the U, which our slabs keep only for closed shells, or for magnets with a clear gap. The slab's d or f electrons may still have settled in other orbitals than the crystal's, which isn't checked directly.", "Another cut of this face gives 1.09 J/m², as the mean of its two sides.", "Another cut of this face gives 1.13 J/m², as the mean of its two sides."]}, "run_times": {"this_property": ["The learned potential PET-OMat, first guess at the structure, which DFT may not use (52 atoms): 14 s on 4 vCPUs (AMD EPYC).", "The learned potential PET-OMat, screening and relaxations of candidate slabs, 6 runs: from 9 s (at most 96 atoms) to 3.2 min (at most 141 atoms, 1 face) on 16 vCPUs (Intel Xeon), summing to 10 min.", "r²SCAN relaxation in a fixed cell, 7 runs (spin-polarised, cell with vacuum): from 65 s (52 atoms, 25 k-points, 5 steps) to 83 min (104 atoms, 15 k-points, 15 steps) on 16 vCPUs, summing to 2.4 h.", "r²SCAN single point, 10 runs (spin-polarised): from 2.6 min (52 atoms, 384 k-points) to 38 min (104 atoms, 40 k-points, cell with vacuum) on 16 vCPUs, summing to 2.1 h.", "r²SCAN single point with band energies (104 atoms, 40 k-points, bands at 17 k-points, spin-polarised, cell with vacuum): 28 min on 16 vCPUs (Intel Xeon).", "Together these used 83 vCPU-hours.", "These runs were for 7 cuts of its faces together."]}}